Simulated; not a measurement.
{"formula": "Na2SO4", "space_group": "Cmcm", "property": "Seebeck coefficient against doping and temperature", "of": {"carriers": "electrons"}, "method": {"name": "Boltzmann equation at a constant relaxation time, on r²SCAN's bands with spin–orbit coupling", "program": "The DFT code and BoltzTraP2 26.3.1", "known_error": "In our only tests with gaps over 1 eV in r²SCAN, on three oxides and TiCoSb, whose gaps reach 2.2 eV, it fell short of all 14 measured coefficients, typically by a third."}, "notes": ["BoltzTraP2 interpolated the bands from 110 k-points that symmetry leaves distinct, and misses further points near the edges by about 2 meV.", "Each mass is that of one parabolic band with as many electrons and the same conductivity or Seebeck coefficient.", "The values without an axis are for grains of all orientations side by side.", "While one sign of carrier conducts, the coefficient depends on how the relaxation time changes with energy, and not on its length. The second set of values has scattering in proportion to the density of states, which in doped crystals missed measurements by more, nearly always falling short, and sometimes had the wrong sign.", "The highest power factor is sought among the dopings of 10¹⁷ to 10²¹ per cm³ that give the coefficient the carriers' own sign, and leave the Fermi level within 0.5 eV of the gap.", "Doping only moves the Fermi level in the static crystal's bands, which is crude at 10²¹ per cm³. Phonon drag and polarons are left out, and whether the crystal can be so doped or so heated isn't calculated.", "The remaining notes are on the crystal's structure and ground state.", "The gap in r²SCAN is typically 20 to 30% too narrow, by our tests."], "caution": "Some of these results are doubtful; see the notes after them.", "structure": {"cell": {"a": 5.599, "b": 8.876, "c": 6.934}, "sites": [["Na", "4a", 0, 0, 0], ["Na", "4c", 0, 0.3112, 0.25], ["S", "4c", 0, 0.65, 0.25], ["O", "8f", 0, 0.2541, 0.5767], ["O", "8g", 0.216, 0.5517, 0.25]], "relaxed_in": "r²SCAN", "starting_structure": "a measured one from the Crystallography Open Database"}, "values": {"net_doping_per_cm3": [1e+18, 1e+19, 1e+20, 1e+21], "seebeck_coefficient_microvolt_per_K": {"300 K": [-411, -219, -72, null], "600 K": [-500, -305, -129, null], "900 K": [-554, -357, -172, null]}, "seebeck_coefficient_with_scattering_by_density_of_states_microvolt_per_K": {"300 K": [-362, -177, -48, null], "600 K": [-453, -259, -93, null], "900 K": [-505, -309, -130, null]}, "seebeck_coefficient_by_axis_microvolt_per_K": {"a": {"300 K": [-410, -219, -71, null], "600 K": [-500, -304, -129, null], "900 K": [-553, -356, -171, null]}, "b": {"300 K": [-411, -219, -72, null], "600 K": [-500, -305, -129, null], "900 K": [-554, -357, -172, null]}, "c": {"300 K": [-411, -219, -72, null], "600 K": [-501, -305, -129, null], "900 K": [-554, -357, -172, null]}}, "conductivity_over_relaxation_time_1e18_per_ohm_m_s": {"300 K": [0.053, 0.53, 5.1, null], "600 K": [0.052, 0.52, 5.1, null], "900 K": [0.051, 0.51, 5.0, null]}, "conductivity_over_relaxation_time_by_axis_1e18_per_ohm_m_s": {"a": {"300 K": [0.052, 0.52, 5.1, null], "600 K": [0.051, 0.51, 5.0, null], "900 K": [0.05, 0.5, 4.9, null]}, "b": {"300 K": [0.054, 0.53, 5.2, null], "600 K": [0.053, 0.53, 5.1, null], "900 K": [0.052, 0.52, 5.1, null]}, "c": {"300 K": [0.053, 0.53, 5.2, null], "600 K": [0.052, 0.52, 5.1, null], "900 K": [0.051, 0.51, 5.1, null]}}, "fermi_level_above_the_conduction_band_bottom_eV": {"300 K": [-0.06, 0.01, 0.14, null], "600 K": [-0.17, -0.05, 0.13, null], "900 K": [-0.31, -0.12, 0.1, null]}, "conductivity_mass_in_electron_masses": {"300 K": [0.53, 0.53, 0.55, null], "600 K": [0.54, 0.54, 0.55, null], "900 K": [0.55, 0.55, 0.56, null]}, "seebeck_mass_in_electron_masses": {"300 K": [0.52, 0.53, 0.53, null], "600 K": [0.53, 0.53, 0.53, null], "900 K": [0.53, 0.53, 0.54, null]}, "highest_power_factor_over_relaxation_time_1e10_W_per_m_K2_s": {"300 K": 3.0, "600 K": 8.5, "900 K": 15}, "doping_at_that_power_factor_per_cm3": {"300 K": 3e+19, "600 K": 1e+20, "900 K": 2e+20}, "seebeck_coefficient_at_that_power_factor_microvolt_per_K": {"300 K": -130, "600 K": -131, "900 K": -134}, "gap_of_these_bands_eV": 5.97}, "ground_state": {"method": "r²SCAN", "program": "dft", "energy_above_hull_meV_per_atom": 0, "magnetic_order": "none"}, "notes_on_the_results": {"notes": ["The bands have a gap of 5.97 eV, against a gap of 5.97 eV without spin–orbit coupling.", "Within 0.3 eV of their bottom, the conduction bands have minima at Γ (one valley).", "A null Seebeck coefficient at one doping is where the Fermi level would lie over 0.5 eV beyond the gap, which wasn't calculated."]}, "run_times": {"this_property": ["r²SCAN+SOC single point with band energies, 3 runs (14 atoms, 60 k-points): from 14 s (bands at 25 k-points) to 23 s (bands at 73 k-points) on 16 vCPUs (Intel Xeon), summing to 53 s.", "BoltzTraP2, band interpolation and Boltzmann transport (14 atoms, 7 bands, 110 irreducible k-points): 6 s on 4 vCPUs (AMD EPYC).", "BoltzTraP2, band interpolation and search for valleys (14 atoms, 7 bands, 110 irreducible k-points): 3 s on 4 vCPUs (AMD EPYC).", "Together these used 15 vCPU-minutes."]}}